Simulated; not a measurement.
{"formula": "Rb2KGdI6", "space_group": "C2", "property": "relaxed structure and formation energy", "method": {"name": "r²SCAN+rVV10", "program": "our DFT code"}, "notes": ["A learned potential took the relaxation's first steps, and DFT finished it. No distortion of lower symmetry was looked for, except any that an order of spins or orbitals brings, so the crystal may be unstable against one.", "The values with spin–orbit coupling rest on a further run, with no atom moved and the spins started along c. All the others leave it out. In our tests on six compounds, our DFT code and VASP differed by 0.01 eV per atom on average in the coupling's effect on the formation energy.", "The hull is built from a list of measured and predicted phases of these elements, in the same method. Most of those were relaxed by a learned potential and then loosely by DFT, which in a few left the potential's cell as it was.", "A label such as Rb1 counts that element's sites, in the structure's order.", "Our list of phases has no other structure of this formula, so none was compared.", "The gap of a halide in r²SCAN+rVV10 is typically 25 to 35% too narrow, by our tests.", "With spin–orbit coupling a gap in r²SCAN+rVV10 is usually too narrow, so it needn't be nearer the real one than the gap without.", "r²SCAN+rVV10 can choose the wrong magnetic order, or give one to a crystal that really has none."], "caution": "Some of these results are doubtful; see the notes after them.", "structure": {"cell": {"a": 8.869, "b": 14.78, "c": 8.007, "beta": 112.22}, "sites": [["Rb", "2a", 0, 0, 0], ["Rb", "2a", 0, 0.3247, 0], ["K", "2b", 0, 0.8459, 0.5], ["Gd", "2a", 0, 0.6588, 0], ["I", "4c", 0.1962, 0.6604, 0.7573], ["I", "4c", 0.2268, 0.8048, 0.2409], ["I", "4c", 0.2294, 0.5154, 0.2475]], "relaxed_in": "r²SCAN+rVV10", "before_relaxation": {"source": "a calculated one, made by putting other elements into a structure from the Materials Project or the Crystallography Open Database and relaxing it with the learned potential PET-OMat", "space_group": "C2", "cell": {"a": 9, "b": 15.206, "c": 8.632, "beta": 111.04}, "sites": [["Rb", "2a", 0, 0, 0], ["Rb", "2a", 0, 0.3272, 0], ["K", "2b", 0, 0.836, 0.5], ["Gd", "2a", 0, 0.658, 0], ["I", "4c", 0.2004, 0.663, 0.7759], ["I", "4c", 0.2123, 0.803, 0.2257], ["I", "4c", 0.2229, 0.5168, 0.2275]]}}, "values": {"formation_energy_eV_per_atom": -1.634, "energy_above_hull_meV_per_atom": 57, "cohesive_energy_eV_per_atom": 3.19, "band_gap_eV": 2.67, "gap_is_direct": false, "least_direct_gap_eV": 2.75, "density_g_per_cm3": 3.86, "volume_Å3_per_atom": 48.58, "magnetic_order": "ferromagnetic", "kind_of_order_is_decided_in_this_method": false, "net_moment_μB_per_formula_unit": 7.0, "formation_energy_with_spin_orbit_eV_per_atom": -1.619, "band_gap_with_spin_orbit_eV": 2.26, "dimensions_of_bonding": 3, "is_polar": true, "nearest_neighbours_Å": {"Gd–I": 3.06, "K–I": 3.45, "Rb–I": 3.56}, "neighbours": {"Rb1 and Rb2": "6 I at 3.56 to 3.65 Å [RbI₆ octahedron, angles 74 to 100°]", "K": "6 I (2 at 3.45, 2 at 3.48 and 2 at 3.53 Å) [KI₆ octahedron, angles 76 to 102°]", "Gd": "6 I (2 at 3.06 and 4 at 3.08 Å) [GdI₆ octahedron]", "I1, I2 and I3": "1 Gd at 3.06 to 3.08 Å, 1 K at 3.45 to 3.53 Å and 2 Rb at 3.56 to 3.65 Å"}, "lowest_mixture_of_other_formulas": [{"formula": "Rb2GdI5", "space_group": "Pnma", "share_of_atoms": 0.8, "formation_energy_eV_per_atom": -1.69, "structure_is_by_analogy": true}, {"formula": "KI", "space_group": "Fm-3m", "share_of_atoms": 0.2, "formation_energy_eV_per_atom": -1.693, "structure_is_from": "the Materials Project"}], "energy_above_that_mixture_meV_per_atom": 57}, "notes_on_the_results": {"notes": ["The formation energy is relative to bcc Rb, bcc K, ferromagnetic hcp Gd and solid I₂.", "The magnetic order is undecided, since the lowest states are too close to rank with confidence. The spins lie 8.0 Å or more apart and hardly couple, so they would be paramagnetic at all but the lowest temperatures.", "The band gap runs from the top of the valence bands at Γ in the majority spin to the bottom of the conduction bands at the zone-boundary point k = (0.5, 0.5, −0.5) in the other. The least direct gap within one spin lies at Γ. Here k is in the reciprocal axes of the conventional cell."], "on_the_method": {"known_error": "On compounds with a large volume per atom in our tests, it missed measured formation enthalpies by 0.06 eV per atom and volumes by 1.7% on average. Its competing phases and elements may have used any of our builds. Put on one zero, their energies agreed within 0.13 meV per atom in nine of ten, but about one magnetic run in fifty ended in another state."}}, "run_times": {"relaxation_and_ground_state": ["The learned potential PET-OMat, first guess at the structure, which DFT may not use (10 atoms): 8 s on 4 vCPUs (Intel Xeon).", "Our DFT code, r²SCAN+rVV10 single point, 15 runs (spin-polarised): from 16 s (10 atoms, 20 k-points, light settings) to 93 s (20 atoms, 20 k-points, light settings) on 4 vCPUs, summing to 9.8 min.", "Our DFT code, r²SCAN+rVV10 relaxation, 2 runs (10 atoms, 3×3×3 k-mesh, spin-polarised): 55 s (2 steps) and 4.3 min (6 steps) on 4 vCPUs.", "Our DFT code, r²SCAN+rVV10 relaxation (10 atoms, 100 k-points, spin-polarised, 2 steps): 33 s on 16 vCPUs (Intel Xeon).", "Our DFT code, r²SCAN+rVV10 relaxation (20 atoms, 50 k-points, spin-polarised, 2 steps): 5 s on one H100 GPU.", "Our DFT code, r²SCAN+rVV10 single point with band energies (10 atoms, 100 k-points, bands at 76 k-points, spin-polarised): 4 s on one H100 GPU.", "Our DFT code, r²SCAN+rVV10 single point with band energies, 2 runs (10 atoms, spin-polarised): 19 s (20 k-points, bands at 12 k-points) and 3.0 min (100 k-points, bands at 39 k-points) on 4 vCPUs.", "Our DFT code, r²SCAN+rVV10+SOC single point with band energies, 2 runs (10 atoms, 20 k-points): 39 s (bands at 12 k-points) and 51 s (with a search for the band edges over many further k-points) on 16 vCPUs (Intel Xeon).", "Together these used 1.8 vCPU-hours and 10 s of an H100."]}}